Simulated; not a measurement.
{"formula": "KVO2(SeO4)·3H2O", "space_group": "P2_1", "property": "Bader charges", "method": {"name": "r²SCAN, with Bader's analysis of the density", "program": "our DFT code", "known_error": "In our tests on over 100 crystals, our DFT code's and VASP's mean charges of an element differed by 0.01 e in the median, and by about 0.3 e at most, in perchlorates, where our DFT code's match a calculation with all the electrons."}, "notes": ["Sites are numbered by element in the order of the structure's list, and are given only where an element's atoms differ by 0.05 e or more.", "A Bader charge is not an oxidation state: in a salt it's usually smaller, and in an alloy it also counts how the atoms share the space.", "Our own script averages the atoms' charges, and gives any maximum of the density on a bond between two like atoms of a non-metal or metalloid to those atoms.", "The remaining notes are on the crystal's structure and ground state.", "In a chromate or an alkali metal's vanadate, the gap in r²SCAN can be too wide, as four were by 15 to 23% in our tests."], "structure": {"cell": {"a": 6.36, "b": 9.784, "c": 6.654, "beta": 107.19}, "sites": [["K", "2a", 0.185, 0.0035, 0.1781], ["V", "2a", 0.1196, 0.3487, 0.3868], ["H", "2a", 0.0355, 0.1164, 0.6537], ["H", "2a", 0.1809, 0.6194, 0.2698], ["H", "2a", 0.2673, 0.5573, 0.6938], ["H", "2a", 0.3098, 0.4246, 0.8178], ["H", "2a", 0.3914, 0.6843, 0.0844], ["H", "2a", 0.4785, 0.206, 0.6853], ["Se", "2a", 0.42, 0.8535, 0.7329], ["O", "2a", 0.0451, 0.2967, 0.1462], ["O", "2a", 0.0574, 0.5613, 0.2831], ["O", "2a", 0.1687, 0.8765, 0.5642], ["O", "2a", 0.1893, 0.208, 0.5261], ["O", "2a", 0.2038, 0.4664, 0.6964], ["O", "2a", 0.374, 0.7159, 0.2167], ["O", "2a", 0.4255, 0.4084, 0.415], ["O", "2a", 0.4595, 0.692, 0.7906], ["O", "2a", 0.4589, 0.9501, 0.938]], "relaxed_in": "r²SCAN", "starting_structure": "a calculated one from the Materials Project"}, "values": {"mean_charges_e": {"K": 0.91, "V": 2.3, "H": 0.63, "Se": 2.98, "O": -1.11}, "charges_of_unlike_sites_e": {"O1": -0.85, "O2": -1.28, "O3": -1.12, "O4": -0.94, "O5": -1.24, "O6": -1.22, "O7": -1.11, "O8": -1.11, "O9": -1.1}, "mean_basin_volumes_Å3": {"K": 20.2, "V": 6.7, "H": 1.9, "Se": 8.2, "O": 16.6}}, "ground_state": {"method": "r²SCAN", "program": "our DFT code", "energy_above_hull_meV_per_atom": 2, "magnetic_order": "none"}, "run_times": {"this_property": ["Our DFT code, r²SCAN single point with Bader charges (36 atoms, 96 k-points): 33 s on 16 vCPUs (AMD EPYC)."]}}